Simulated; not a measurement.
{"formula": "Ca2Pd3Ga4", "space_group": "Fmmm", "property": "optical response and colour of a metal", "method": {"name": "r²SCAN", "program": "dft", "known_error": "In our tests on 21 metals, its reflectance near 633 nm missed the measured one by 4 percentage points in the median, but by 19 to 28 in copper, TiN and AuAl₂, and in an earlier test by 38 in VN."}, "notes": ["The spectrum is that of independent particles, without local fields or spin–orbit coupling. The free electrons' damping isn't calculated, but taken as 0.1 eV. The transitions between bands are smeared by 0.1 eV, and their lifetimes, which would smooth peaks and dips, are left out.", "A reflectance is a flat surface's at normal incidence, and the colour is that of its mirror reflection in daylight. They and ε are means over polarisations. The film is free-standing and has that mean ε, and the sunlight is AM1.5G. The sphere is far smaller than the wavelength, and a value for a range is a mean over photon energy.", "The lowest plasmon is taken as the first energy at which ε₁ rises through zero with an ε₂ under 2, or under 5 if that zero is sharp. The strongest peak of energy loss can lie far higher. Over 8 eV ε₁ often grazes zero, so the plasmon can be many eV wide, and another zero could have counted. Its energy hasn't been tested against measurement."], "structure": {"cell": {"a": 5.539, "b": 9.655, "c": 12.751}, "sites": [["Ca", "8i", 0, 0, 0.3697], ["Pd", "4a", 0, 0, 0], ["Pd", "8e", 0.25, 0.25, 0], ["Ga", "16m", 0, 0.1771, 0.1606]], "relaxed_in": "r²SCAN", "starting_structure": "a calculated one from the Alexandria database"}, "values": {"unscreened_plasma_energy_of_free_electrons_eV": 4.58, "least_unscreened_plasma_energy_over_polarisations_eV": 3.24, "polarisation_of_plasmon_and_onset": "along c", "lowest_plasmon_eV": 12.16, "interband_onset_eV": null, "reflectance_percent": {"450 nm": 60, "550 nm": 65, "633 nm": 68, "650 nm": 69}, "permittivity_at_633_nm": {"ε1": -12, "ε2": 15}, "interband_ε2": {"0.5 eV": 88, "0.75 eV": 63, "1 eV": 47, "1.25 eV": 36, "1.5 eV": 27, "2 eV": 14, "3 eV": 7.3, "5 eV": 5.8}, "plasmonic_quality_−ε1/ε2_at_633_nm": 0.81, "colour_CIELAB": {"L*": 84, "a*": 2, "b*": 4, "C*": 5}, "sunlight_absorbed_by_an_opaque_piece_percent": 31, "daylight_through_a_10_nm_film_percent": 30, "width_of_hyperbolic_range_eV": 0.0, "absorption_of_a_small_sphere_in_water_um2_per_um3": {"400 to 700 nm": 22, "700 to 1350 nm": 3.7}, "mean_interband_ε2_from_800_to_2500_nm": 50}, "ground_state": {"method": "r²SCAN", "program": "dft", "energy_above_hull_meV_per_atom": 117, "magnetic_order": "none"}, "notes_on_the_results": {"notes": ["The free electrons' plasma energy is 4.58 eV (4.2 along a, 3.2 along b and 5.9 along c). The plasmon is given for light polarised along c, where the crystal conducts best. With the transitions between bands, the lowest plasmon lies at 12.16 eV, where that polarisation's ε₁ rises through zero and ε₂, with the free electrons' part, is 0.78.", "For light polarised along c, the ε₂ of the transitions between bands is already over 1 at 0.3 eV, the lowest energy that is looked at, so no onset is given. A clear window, in which it stays under 1 just above the plasmon, is looked for only where the plasmon lies under 5 eV.", "At 633 nm, by axis, ε is −12 + 16i along a, −6.8 + 16i along b and −18 + 14i along c. Depending on the polarisation, it reflects 68% along a, 60% along b and 77% along c, a contrast of 17 points.", "The absorption of a small sphere of it in water has no strong, clear peak between 0.5 and 5 eV, but rises to 81 μm² per μm³ by 5 eV. The sphere's plasmon needs ε₁ near −3.5 and a small ε₂.", "From 0.50 eV to 0.83 eV, ε₁ is negative for one polarisation and positive for another. But to count as hyperbolic it has to be larger in size than ε₂ in both, and no such range is 0.05 eV wide. Within that stretch it comes nearest at 0.68 eV, where ε is −33 + 58i along a, 22 + 61i along b and −93 + 100i along c."]}, "run_times": {"this_property": ["r²SCAN single point with independent-particle optics (9 atoms, 8×8×8 k-mesh, 140 bands, k·p interpolation between the k-points): 2.9 min on 4 vCPUs (Intel Xeon)."]}}